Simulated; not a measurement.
{"formula": "Zr2Rh3Ge", "space_group": "P6_3/mmc", "property": "relaxed structure and formation energy", "method": {"name": "r²SCAN", "program": "dft", "known_error": "On alloys and other crystals with few anions or none in our tests, it missed measured formation enthalpies by 0.05 eV per atom and volumes by 1.5% on average. Its competing phases and elements may have used any of our builds. Put on one zero, their energies agreed within 0.13 meV per atom in nine of ten, but about one magnetic run in fifty ended in another state."}, "notes": ["A learned potential took the relaxation's first steps, and DFT finished it. No distortion of lower symmetry was looked for, except any that an order of spins or orbitals brings, so the crystal may be unstable against one.", "The hull is built from a list of measured and predicted phases of these elements, in the same method. Most of those were relaxed by a learned potential and then loosely by DFT, which in a few left the potential's cell as it was.", "In our tests the cohesive energies of 22 transition metals missed by 0.4 eV per atom on average, and a compound carries its elements' errors in proportion.", "The states at the Fermi level are averaged over about 0.1 eV.", "The formation energy is relative to ω-Zr (lower in r²SCAN than its usual form), fcc Rh and diamond Ge.", "Our list of phases has no other structure of this formula, so none was compared."], "values": {"formation_energy_eV_per_atom": -0.835, "energy_above_hull_meV_per_atom": 99, "cohesive_energy_eV_per_atom": 6.1, "band_gap_eV": 0.0, "states_at_fermi_level_per_eV_per_atom": 0.6, "unenhanced_sommerfeld_coefficient_mJ_per_K2_per_mol_of_atoms": 1.4, "density_g_per_cm3": 9.59, "volume_Å3_per_atom": 16.27, "magnetic_order": "none", "dimensions_of_bonding": 3, "is_polar": false, "nearest_neighbours_Å": {"Rh–Ge": 2.52, "Zr–Rh": 2.88}, "neighbours": {"Zr": "9 Rh (3 at 2.88 and 6 at 3.06 Å), 4 Zr (1 at 2.99 and 3 at 3.23 Å) and 3 Ge at 3.12 Å", "Rh": "2 Ge at 2.52 Å, 4 Rh (2 at 2.62 and 2 at 2.72 Å) and 6 Zr (2 at 2.88 and 4 at 3.06 Å) [icosahedron]", "Ge": "6 Rh at 2.52 Å and 6 Zr at 3.12 Å [icosahedron]"}, "shortest_distances_of_other_pairs_Å": {"Ge–Ge": 3.95}, "lowest_mixture_of_other_formulas": [{"formula": "ZrRhGe", "space_group": "Pnma", "share_of_atoms": 0.375, "formation_energy_eV_per_atom": -1.005, "structure_is_from": "the Materials Project"}, {"formula": "Zr2Rh5Ge", "space_group": "Pbam", "share_of_atoms": 0.333, "formation_energy_eV_per_atom": -0.906, "structure_is_from": "Alexandria"}, {"formula": "Zr3Rh4", "space_group": "R-3", "share_of_atoms": 0.292, "formation_energy_eV_per_atom": -0.875, "structure_is_from": "Alexandria"}], "energy_above_that_mixture_meV_per_atom": 99}, "structure": {"cell": {"a": 5.344, "c": 7.895}, "sites": [["Zr", "4f", "1/3", "2/3", 0.0603], ["Rh", "6h", 0.8301, 0.6602, 0.25], ["Ge", "2a", 0, 0, 0]], "relaxed_in": "r²SCAN", "before_relaxation": {"source": "a calculated one from the Alexandria database", "space_group": "P6_3/mmc", "cell": {"a": 5.386, "c": 7.949}, "sites": [["Zr", "4f", "1/3", "2/3", 0.0602], ["Rh", "6h", 0.83, 0.66, 0.25], ["Ge", "2a", 0, 0, 0]]}}, "notes_on_the_results": {"notes": ["No lower state came from starting with parallel or opposed spins."]}, "run_times": {"relaxation_and_ground_state": ["The learned potential PET-MAD, first guess at the structure, which DFT may not use (12 atoms): 9 s on 4 vCPUs (AMD EPYC).", "r²SCAN single point, 10 runs (12 atoms): from 7 s (240 k-points, light settings) to 20 s (245 k-points, spin-polarised, light settings) on 4 vCPUs (Intel Xeon), summing to 2.3 min.", "r²SCAN single point, 2 runs (24 atoms, 120 k-points, spin-polarised, light settings): 34 to 37 s each on 16 vCPUs (Intel Xeon).", "r²SCAN relaxation (12 atoms, 245 k-points, 5 steps): 7 s on 16 vCPUs (Intel Xeon).", "r²SCAN single point with band energies (12 atoms, 320 k-points, bands at 109 k-points): 14 s on 16 vCPUs (Intel Xeon).", "Together these used 34 vCPU-minutes."]}}